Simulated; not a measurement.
{"formula": "ScF3", "space_group": "Pm-3m", "property": "point defect", "of": {"defect": "Ti on Sc's site"}, "method": {"name": "HSE06 supercell at one k-point, with the atoms held where r²SCAN left them after a search in PBEsol, and corrected for its size", "program": "VASP 6.6.1, with our DFT code for the band gap and the permittivities, and pydefect 0.10.1 for the correction"}, "notes": ["VASP then ran HSE06 on four of the defect's structures and on the perfect cell, with the atoms held. Those are the states that were stable in r²SCAN or might become so, with any other spin that lay lowest in PBEsol but that neither of the two could hold, and the hybrid hasn't tested any other charge. The valence-band top is the perfect cell's highest level, moved by r²SCAN's step from its k-point to the true top, and the gap of 8.8 eV is HSE06's by our DFT code.", "Where Ti has a partly filled d or f shell, its levels are less sure, since its structures and spins come from semilocal functionals, and a hybrid too can misplace such a shell.", "Each charge's spin was chosen at a k-point that splits degenerate levels, and in PBEsol unless another came close there, so a higher one may be the true one. Only the nearest neighbours are listed, so longer bonds may be left out.", "The remaining notes are on the crystal's structure and ground state.", "The gap of a halide in r²SCAN is typically 25 to 35% too narrow, by our tests."], "caution": "Some of these results are doubtful; see the notes after them.", "values": {"host_band_gap_eV": 8.8, "stable_charges": [1, 0, -1], "further_charges_may_be_stable": true, "transition_levels": [{"charges": "+1/0", "above_valence_band_eV": 5.2, "below_conduction_band_eV": 3.6}, {"charges": "0/-1", "above_valence_band_eV": 8.03, "below_conduction_band_eV": 0.77}]}, "structure": {"cell": {"a": 4.03}, "sites": [["Sc", "1a", 0, 0, 0], ["F", "3d", 0.5, 0, 0]], "relaxed_in": "r²SCAN", "starting_structure": "a calculated one from the Materials Project"}, "ground_state": {"method": "r²SCAN", "program": "our DFT code", "energy_above_hull_meV_per_atom": 0, "magnetic_order": "none"}, "notes_on_the_results": {"notes": ["Charges from +1 to −3 were calculated, in a supercell of 48 atoms whose images lie 9.9 Å apart. There, at one mean-value k-point, away from Γ, VASP relaxed 18 defect structures with PBEsol, and then, with r²SCAN, the best at each charge that the defect held. A relaxation stops, often at its first step in the second functional, once it is predicted to gain under 4 meV more in the first or 8 meV in the second, and that gain is counted. One that runs out of steps may have up to 50 meV left. The size correction (after Kumagai and Oba) uses a static permittivity of 7.4.", "As the Fermi level rises through the gap, the defect's charge goes from +1 to 0, then −1. (+1/0) lies 5.20 eV above the valence-band top and 3.60 eV below the conduction-band bottom. (0/−1) lies 8.03 eV above the valence-band top and 0.77 eV below the conduction-band bottom.", "Counting from the valence-band top, the study from r²SCAN's energies, in the same gap, has (+1/0) at 5.61 eV; (0/−1) at 7.68 eV.", "At a charge of +1, it has 6 F at 1.89 Å, where Sc had 6 F at 2.02 Å. At a charge of 0, with one unpaired electron and 95% of the atoms' spin on one Ti, it has 6 F at 1.94 to 1.99 Å, where Sc had 6 F at 2.02 Å. At a charge of −1, with two unpaired electrons and 91% of the atoms' spin on one Ti, it has 6 F at 2.04 Å, where Sc had 6 F at 2.02 Å.", "At a charge of −3 the run of a structure that isn't among the stable ones in r²SCAN didn't finish soundly, and is left out.", "At a charge of −1, HSE06 leaves a force of 0.8 eV/Å, net of any in the perfect cell, on an atom, so that state might gain up to some tenths of an eV by relaxing.", "HSE06 often makes so wide a gap too narrow, by a few tenths of an eV or, in the widest, by over 2 eV, so levels may lie further from one edge or both than is given, and one just inside the true gap may be missed.", "The remaining notes are on the crystal's structure and ground state.", "The crystal's relaxation began in space group R32 with 4 atoms in the primitive cell, and ended within 0.03 Å of the higher symmetry of space group Pm-3m."], "on_the_method": {"known_error": "Twenty donors' levels were 0.13 eV from measured ones on average, but the eight deeper than 0.1 eV were 0.3 off and the worst 1.2."}}, "run_times": {"this_property": ["Our DFT code, r²SCAN single point (4 atoms, 128 k-points): 5 s on 4 vCPUs (AMD EPYC).", "Our DFT code, HSE06 single point with band energies (4 atoms, 5×5×5 k-mesh, bands at 1 k-point): 17 s on 16 vCPUs (AMD EPYC).", "Our DFT code, r²SCAN single point with band energies (4 atoms, 7×7×7 k-mesh, bands at 4 k-points): 3 s on 4 vCPUs (AMD EPYC).", "Our DFT code, r²SCAN DFPT Γ-point phonons, permittivity and Born charges with their ground state (4 atoms, 128 k-points, further k-points of its own for the field's response): 9 s on 4 vCPUs (AMD EPYC).", "pydefect, finite-size charge corrections, 23 runs: 2 to 3 s each on 4 vCPUs (AMD EPYC), summing to 63 s.", "Its runs, timed or not, include those on the perfect crystal, and the semilocal search for the defect's structures."]}}